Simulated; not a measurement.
{"property": "core-level binding energies and their shifts (XPS)", "surface": "bare NiSi(010), in the setting Pnma, whose b is the shortest axis", "species": "WF6 (tungsten hexafluoride), after a reaction on the surface. It is split into F5W (bonded to the surface's Si) and F (bonded to the surface's Si). Within the adsorbate 1 W–F bond opened.", "structure_from": "r²SCAN+rVV10 in our DFT code relaxed it, after a search with a learned potential. That search was for the whole adsorbate and met this product on the way, so other products may lie lower, and the barrier to it wasn't calculated. In that functional it lies at -2.31 eV from the clean slab and the free adsorbate.", "series": ["Core levels of the products of the adsorption of compounds of W on bare NiSi(010), in the setting Pnma, whose b is the shortest axis, changing the ligands", "Core levels of the products of the adsorption of the compounds MF6 on bare NiSi(010), in the setting Pnma, whose b is the shortest axis, changing the central atom M", "Core levels of the products of the adsorption of WF6 on bare silicides and aluminides, changing the compound"], "slab": "The slab was cut from the bulk crystal, with 5 atomic layers. The lowest 2 are held at the bulk's places. Here its cell has 40 Ni, 40 Si, W and 6 F in all, on 1.13 nm², which makes 0.89 of the added species per nm². This five-layer slab takes a (1×2) distortion of up to 0.5 Å, which is calculated and not a measured one, and an adsorbate can change it. The clean face is metastable, as a rearranged form of a slab of 80 atoms lies about 0.1 eV lower in r²SCAN+rVV10.", "definition": "A binding energy is the energy that takes one electron out of that atom's core shell, with the other electrons relaxed and the nuclei held, as in the main line of an X-ray photoelectron spectrum (XPS). It counts from the Fermi level. For a shift from a gas, the clean face's work function is added. A shift is this line less the other, so that a positive one is a higher binding energy. Its initial-state part is the change in the depth of the shell's Kohn–Sham level without a hole, and its final-state part is the rest, which is negative where the hole is better screened. Satellites, multiplets and vibrations are left out.", "method": "Plane-wave PAW DFT in VASP 6.6.1, in r²SCAN, RPBE and PBEsol, all on that one structure, with a cutoff of 450 eV, real-space projectors, Gaussian smearing of 0.15 eV, a shifted 3×3 mesh, and the Coulomb kernel cut off across the vacuum. The PAW files are Ni, Si_GW, W_sv_GW and F. Each energy is the difference of two self-consistent total energies, with and without the hole (ΔSCF). The hole is spherical and has no spin, and the rest of the core is frozen. The runs have no spin. The electron goes to the Fermi level. Our own classical correction, for a charge and its mirror image with the calculated dipole, takes out the repulsion of the hole's periodic images. Charges are Bader's, from critic2, and count the hole's own. They're only a rough guide to a shift, since a hole makes its atom's basin swell, and the border between two atoms of one element moves easily. So a species' gain of Bader electrons overstates what the hole draws from the slab, most of all where its atom is bonded to the surface. A bond here is a distance within about 0.4 Å of the sum of two covalent radii.", "scale": "The calculation gives only differences, so each functional is made to match one measured line of each element, which no shift depends on: W 4f7/2 at 31.4 eV from the Fermi level in tungsten (as given by the X-Ray Data Booklet); F 1s at 694.31 eV in HF gas (as given by Beach, 1985); Si 2p3/2 at 107.1 eV in SiH4 gas (our estimate from the 107.3 eV that Ozaki et al., 2016 give for Si 2p, which we take for the doublet's centre); Ni 2p3/2 at 852.8 eV from the Fermi level in NiAl (as given by Hsu et al., 1988).", "known_errors": "Our lab check was on faces of metals, clean and with atoms or small molecules. r²SCAN missed 19 measured shifts of the substrate's own top atoms by 0.07 eV on average, or 20% of their mean size (RPBE by 0.06 eV and PBEsol by 0.06 eV), and by 0.1 at most, and had the right sign in 15 of the 15 of 0.2 eV or more. It missed 34 binding energies by 0.20 eV on average, or 0.05% (RPBE by 0.26 eV and PBEsol by 0.27 eV), and by 0.7 at most. In a change of those from one species or surface to another it missed by 0.29 eV, or 23% of the changes' mean size. That met our own marks. It had no case like this one, with such a species on this sort of substrate, so these values' errors may be larger. A transition metal's own line in a compound is less sure: r²SCAN missed 6 measured shifts of Ti, Cr, Fe and Co between gases by 0.45 eV on average, or 18% (HSE06 by 0.30 eV). The scale of W and Ni is set in a metallic crystal, and carries over to other materials less well. On such scales r²SCAN's binding energies of gases were off from measurements by -0.1 to +0.1 eV for Sn, -1.2 to -0.3 eV for Ti, -1.1 to -0.3 eV for Cr, +0.3 to +0.4 eV for Fe and +0.2 to +0.9 eV for Co (at most 0.3%), and no other element was tested. A distance between such a line and another element's has that error too, and shifts between like compounds should be surer. On the molecules by which we chose the PAW files, r²SCAN's shifts differed on average from those of all-electron PySCF, whose whole core relaxes, by 0.07 eV for W (1%; 4 molecules; 0.03 eV in the final-state part alone), 0.03 eV for F (3%; 8 molecules; 0.01 eV in the final-state part alone), 0.18 eV for Si (7%; 6 molecules; 0.11 eV in the final-state part alone) and 0.08 eV for Ni (8%; 3 molecules; 0.23 eV in the final-state part alone). In tests on Al, Cu or Ru, a line moved by 0.02 eV on average and 0.07 at most with the holes twice as far apart, at the same coverage (6 holes, in PBEsol); by 0.01 eV on average and 0.02 at most with a finer k-mesh (6 holes, in PBEsol); by 0.04 eV on average and 0.14 at most with a cutoff of 600 eV and exact projectors (6 holes, in r²SCAN). At the top of a tall species the holes' distance moved one by 0.11 eV. No thicker slab of a metal was tested. No shift of a surface species from a free molecule was checked against measurements, and such a one also has the error of the face's vacuum level. The lines are for this coverage, and include the field of the species in the other cells. In three PBEsol tests outside metals, a quarter of the coverage moved a line by 0.14 to 0.37 eV, or 14 to 27% of the species' change to the vacuum level. A line also depends on its structure: bonds 0.02 Å shorter moved one molecule's Hf 4f by 0.22 eV.", "substrate": {"about": "Its own lines are of a hole in a supercell of 96 atoms of the bulk crystal, at the slab's calculated lattice. The scales' crystals have lattices of their own, so even a pure metal's line can differ a little from the one that sets its scale.", "binding_energy_eV": {"Ni 2p3/2": {"r²SCAN": 853.74, "RPBE": 853.68, "PBEsol": 853.66}, "Si 2p3/2": {"r²SCAN": 99.57, "RPBE": 99.68, "PBEsol": 99.77}}, "clean_face's_work_function_eV": {"r²SCAN": 4.72, "RPBE": 4.54, "PBEsol": 4.73}, "work_function_with_the_species_in_r²SCAN_eV": 5.46}, "lines": [{"line": "W 4f7/2", "atom": "W1", "which_is": "W in F5W, bonded to 5 F, and to Si of the surface", "atoms_like_it_with_itself": 1, "bond_lengths_ang": {"F": [1.85, 1.87, 1.89, 1.91, 2.18], "surface Si": [2.52]}, "height_over_the_clean_face's_outermost_heavy_atom_ang": 2.0, "binding_energy_eV": {"r²SCAN": 33.77, "RPBE": 33.67, "PBEsol": 33.64}, "shifts": [{"from": "free WF6's W bonded to 6 F", "eV": {"r²SCAN": -7.38, "RPBE": -6.97, "PBEsol": -6.81}, "initial-state_part_in_r²SCAN_eV": -2.71, "final-state_part_in_r²SCAN_eV": -4.67}], "in_r²SCAN": {"bader_charge_without_and_with_the_hole_e": [2.32, 1.92], "species'_gain_of_bader_electrons_with_the_hole": 1.26, "correction_for_the_hole's_images_already_included_eV": 0.0}}, {"line": "F 1s", "atom": "F2", "which_is": "F, bonded to Si of the surface", "atoms_like_it_with_itself": 1, "bond_lengths_ang": {"surface Si": [1.6]}, "height_over_the_clean_face's_outermost_heavy_atom_ang": 1.5, "binding_energy_eV": {"r²SCAN": 684.99, "RPBE": 684.95, "PBEsol": 685.01}, "shifts": [{"from": "free WF6's F bonded to W", "eV": {"r²SCAN": -3.69, "RPBE": -3.65, "PBEsol": -3.6}, "initial-state_part_in_r²SCAN_eV": -1.66, "final-state_part_in_r²SCAN_eV": -2.03}], "in_r²SCAN": {"bader_charge_without_and_with_the_hole_e": [-0.86, -0.07], "species'_gain_of_bader_electrons_with_the_hole": 0.33, "correction_for_the_hole's_images_already_included_eV": -0.01}}, {"line": "F 1s", "atom": "F3", "which_is": "F in F5W, bonded to W, and to Si of the surface", "atoms_like_it_with_itself": 1, "bond_lengths_ang": {"W": [2.18], "surface Si": [1.71]}, "height_over_the_clean_face's_outermost_heavy_atom_ang": 1.7, "binding_energy_eV": {"r²SCAN": 686.08, "RPBE": 685.98, "PBEsol": 686.09}, "shifts": [{"from": "free WF6's F bonded to W", "eV": {"r²SCAN": -2.59, "RPBE": -2.62, "PBEsol": -2.52}, "initial-state_part_in_r²SCAN_eV": -0.12, "final-state_part_in_r²SCAN_eV": -2.47}], "in_r²SCAN": {"bader_charge_without_and_with_the_hole_e": [-0.84, -0.1], "species'_gain_of_bader_electrons_with_the_hole": 0.53, "correction_for_the_hole's_images_already_included_eV": -0.01}}, {"line": "F 1s", "atom": "F4", "which_is": "F in F5W, bonded to W", "atoms_like_it_with_itself": 3, "bond_lengths_ang": {"W": [1.91]}, "height_over_the_clean_face's_outermost_heavy_atom_ang": 1.7, "binding_energy_eV": {"r²SCAN": 684.33, "RPBE": 684.3, "PBEsol": 684.41}, "shifts": [{"from": "free WF6's F bonded to W", "eV": {"r²SCAN": -4.35, "RPBE": -4.3, "PBEsol": -4.2}, "initial-state_part_in_r²SCAN_eV": -1.36, "final-state_part_in_r²SCAN_eV": -2.99}], "in_r²SCAN": {"bader_charge_without_and_with_the_hole_e": [-0.66, -0.02], "species'_gain_of_bader_electrons_with_the_hole": 0.7, "range_of_the_like_atoms'_initial-state_shifts_from_this_one_eV": [-0.4, 0.18], "correction_for_the_hole's_images_already_included_eV": 0.0}}, {"line": "F 1s", "atom": "F5", "which_is": "F in F5W, bonded to W", "atoms_like_it_with_itself": 1, "bond_lengths_ang": {"W": [1.89]}, "height_over_the_clean_face's_outermost_heavy_atom_ang": 2.0, "binding_energy_eV": {"r²SCAN": 685.16, "RPBE": 685.09, "PBEsol": 685.18}, "shifts": [{"from": "free WF6's F bonded to W", "eV": {"r²SCAN": -3.52, "RPBE": -3.51, "PBEsol": -3.43}, "initial-state_part_in_r²SCAN_eV": -0.59, "final-state_part_in_r²SCAN_eV": -2.93}], "in_r²SCAN": {"bader_charge_without_and_with_the_hole_e": [-0.66, -0.02], "species'_gain_of_bader_electrons_with_the_hole": 0.68, "correction_for_the_hole's_images_already_included_eV": -0.01}}, {"line": "Si 2p3/2", "atom": "Si6", "which_is": "surface Si bonded to 4 Ni and Si, and to F of the species", "atoms_like_it_with_itself": 2, "bond_lengths_ang": {"Ni": [2.27, 2.38, 2.42, 2.44], "Si": [2.49], "species F": [1.6]}, "height_over_the_clean_face's_outermost_heavy_atom_ang": 0.1, "binding_energy_eV": {"r²SCAN": 100.02, "RPBE": 100.08, "PBEsol": 100.16}, "shifts": [{"from": "the substrate's own line", "eV": {"r²SCAN": 0.46, "RPBE": 0.4, "PBEsol": 0.4}, "initial-state_part_in_r²SCAN_eV": 0.17, "final-state_part_in_r²SCAN_eV": 0.29}], "in_r²SCAN": {"bader_charge_without_and_with_the_hole_e": [1.07, 0.43], "range_of_the_like_atoms'_initial-state_shifts_from_this_one_eV": [0.0, 0.32], "correction_for_the_hole's_images_already_included_eV": 0.0}}, {"line": "Si 2p3/2", "atom": "Si7", "which_is": "surface Si bonded to 4 Ni and Si, and to W of the species", "atoms_like_it_with_itself": 1, "bond_lengths_ang": {"Ni": [2.24, 2.35, 2.39, 2.4], "Si": [2.5], "species W": [2.52]}, "height_over_the_clean_face's_outermost_heavy_atom_ang": 0.1, "binding_energy_eV": {"r²SCAN": 98.93, "RPBE": 99.03, "PBEsol": 99.15}, "shifts": [{"from": "the substrate's own line", "eV": {"r²SCAN": -0.63, "RPBE": -0.65, "PBEsol": -0.61}, "initial-state_part_in_r²SCAN_eV": -0.65, "final-state_part_in_r²SCAN_eV": 0.02}], "in_r²SCAN": {"bader_charge_without_and_with_the_hole_e": [0.4, -0.5], "correction_for_the_hole's_images_already_included_eV": 0.0}}], "agreement_of_the_functionals": {"shifts_whose_sign_they_agree_on": 7, "shifts_whose_sign_they_disagree_on": 0, "their_mean_span": "0.15 eV, or 5% of the shifts' mean size"}, "clean_face's_top_atoms'_binding_energies_in_r²SCAN_eV": ["Si bonded to 4 Ni and Si, 0.0 Å deep: 98.99", "Si bonded to 5 Ni, 0.0 Å deep: 99.49", "Si bonded to 6 Ni and Si, 1.7 Å deep: 99.35"], "structure": {"about": "In Å, with z along the outward normal. The atoms with lines are numbered, and the rest of the species and the slab's nearest atoms follow.", "cell_ang": [[10.179, 0.0, 0.0], [0.0, 11.095, 0.0], [0.0, 0.0, 21.0]], "atoms": ["W1 0.00 0.00 0.00", "F2 4.45 -0.64 -0.48", "F3 1.89 1.03 -0.36", "F4 1.30 -1.37 -0.29", "F5 -0.52 1.82 -0.06", "Si6 4.14 -1.24 -1.94", "Si7 -0.96 -1.32 -1.91", "F 0.62 -0.30 1.74", "F -1.67 -0.33 0.73", "Si 1.68 1.47 -2.01", "Ni -2.67 -2.78 -2.03", "Ni -0.09 2.92 -1.99", "Ni 2.41 -2.71 -2.02", "Ni 0.04 0.36 -3.22", "Ni 2.59 -0.21 -3.42", "Ni -0.09 -3.53 -2.18", "Ni -2.52 -0.20 -3.36", "Ni 5.01 -3.48 -2.19", "Ni 5.13 0.37 -3.47", "Si 6.04 -1.83 -3.43", "Si 0.93 -1.83 -3.47", "Si -1.67 -3.70 -3.76", "Si 3.40 -3.69 -3.72", "Ni 2.49 3.66 -2.21", "Si -0.90 -0.70 -5.17", "Si 4.17 -0.74 -5.24", "Si -3.50 1.48 -2.07", "Ni -2.61 3.66 -2.17", "Si -1.56 2.02 -3.46"]}, "run_times": ["the ground state of a slab in VASP, in PBEsol and then RPBE and then r²SCAN (87 atoms): 1,496 s on 16 vCPUs (Intel Xeon).", "a core hole of a slab in VASP, in PBEsol and then RPBE and then r²SCAN, 7 runs (87 atoms): 1,352 to 2,878 s each on 16 vCPUs (AMD EPYC, Intel Xeon)."]}